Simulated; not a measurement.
{"formula": "CaZnNiF6", "space_group": "P4_2nm", "property": "Bader charges", "method": {"name": "r²SCAN+U (U = 2.4 eV on Ni), with Bader's analysis of the density", "program": "our DFT code", "known_error": "In our tests on over 100 crystals, our DFT code's and VASP's mean charges of an element differed by 0.01 e in the median, and by about 0.3 e at most, in perchlorates, where our DFT code's match a calculation with all the electrons."}, "notes": ["A Bader charge is not an oxidation state: in a salt it's usually smaller, and in an alloy it also counts how the atoms share the space.", "Our own script averages the atoms' charges, and gives any maximum of the density on a bond between two like atoms of a non-metal or metalloid to those atoms.", "The remaining notes are on the crystal's structure and ground state.", "In our tests on five chlorides and bromides, the gap in r²SCAN with a U was up to 1.5 eV too narrow. We have tested no fluoride, whose gap may be several eV too narrow.", "r²SCAN+U can choose the wrong magnetic order, or give one to a crystal that really has none."], "caution": "The crystal's structure or ground state is in some doubt; see the notes after the results.", "values": {"mean_charges_e": {"Ca": 1.69, "Zn": 1.53, "Ni": 1.51, "F": -0.79}, "mean_basin_volumes_Å3": {"Ca": 11.5, "Zn": 8.8, "Ni": 9.0, "F": 14.2}}, "structure": {"cell": {"a": 4.864, "c": 9.665}, "sites": [["Ca", "2a", 0, 0, 0], ["Zn", "2a", 0, 0, 0.3324], ["Ni", "2a", 0, 0, 0.6677], ["F", "4c", 0.1794, 0.1794, 0.5018], ["F", "4c", 0.205, 0.205, 0.8188], ["F", "4c", 0.2072, 0.2072, 0.1799]], "relaxed_in": "r²SCAN+U (U = 2.4 eV on Ni)", "starting_structure": "a calculated one from the Alexandria database"}, "ground_state": {"method": "r²SCAN+U", "program": "our DFT code", "energy_above_hull_meV_per_atom": 45, "magnetic_order": "antiferromagnetic", "kind_of_order_is_decided_in_this_method": false}, "notes_on_the_results": {"notes": ["The remaining notes are on the crystal's structure and ground state.", "The magnetic order is undecided, since the lowest states are too close to rank with confidence.", "The gap depends on the order: in r²SCAN+U and on the same k-points, another state, with a net moment of 2.0 μB per formula unit, has a gap that is 0.20 eV narrower."]}, "run_times": {"this_property": ["Our DFT code, r²SCAN+U single point with Bader charges (36 atoms, 96 k-points, spin-polarised): 84 s on 16 vCPUs (AMD EPYC)."]}}